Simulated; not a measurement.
{"property": "hyperfine couplings of a paramagnetic defect, as ESR and ENDOR would see them", "host": "monoclinic ZrO₂", "formula": "ZrO2", "defect": "Mo on a site of Zr", "symbol": "Mo_Zr", "charge": 1, "spin_S": "1/2", "method": "Every coupling is calculated by DFT, and not measured, in the plane-wave PAW program VASP 6.6.1 (a patched build), with the tensors as in Szász, Hornos, Marsman and Gali (Phys. Rev. B 88, 075202). Each is under its method's name: the screened hybrid HSE06; DD-PBE0, an unscreened hybrid with a share of 1/ε∞ = 0.206 of exact exchange (with ε∞ from r²SCAN in our DFT code); the meta-GGA r²SCAN; or the GGA PBEsol. With less exact exchange a trapped carrier tends to spread further. The cell has 144 sites, on r²SCAN's lattice from our DFT code, with the Γ point alone, a cutoff of 400 eV and the PAW files Mo_sv_GW, O and Zr_sv_GW. The starting structure and the spin came from an earlier search over sites, shapes and spins, in r²SCAN and HSE06 in our DFT code. HSE06 relaxed it at that spin, aiming at forces under 0.05 eV/Å. Each method was then made self-consistent at that one structure and spin, from HSE06's orbitals. The contact term includes VASP's perturbative term for the core's polarisation at Mo and O, which VASP finds with a GGA's potential in every method. It leaves out the frozen core's polarisation at Zr. The calculation is scalar-relativistic, with no spin–orbit coupling, and so has no g shift and no orbital term. It has no vibrations either. Nuclear spins, moments and abundances are from EasySpin's table, after Stone (IAEA INDC(NDS)-0658 and 0650).", "lab_check": "For transition-metal guests' own nuclei, the method missed its check against 28 measured couplings: HSE06's median error in a coupling's size was 39%, with 8 within 30%. DD-PBE0's was 39%, r²SCAN's 51% and PBEsol's 48%. Even the 16 d³ and d⁵ ions of V to Fe, which have little orbital moment, were all too small in size in HSE06, by 30 to 57%. The 5 d⁷ and d⁸ ions of Co, Ni and Cu, whose orbital term is left out, were all too large, by 15 to 216%. For nuclei other than transition-metal guests' own, the method passed its check against 73 measured couplings of 45 centres: HSE06's median error in a coupling's size was 7%, with 65 within 30%. DD-PBE0's was 7%, r²SCAN's 10% and PBEsol's 19%. HSE06's median error in 16 measured quadrupole couplings' sizes was 8%, and 58 of 71 centres had the point group of their source's model. Signs weren't checked, and many of the measured values were read from abstracts or from others' tables. Another 8 measured centres have no finished calculation.", "known_error": "In tests in HSE06 on a few centres, the largest coupling of the atom with the most spin changed by up to 7% in a cell twice as large (5 centres, in SiC, AlN, Si₃N₄ and HfO₂), by up to 3% with a higher cutoff and finer grids (9 centres), and by under 1% when relaxed further (10). In the first two of those tests, weaker couplings changed by up to 11% and 6%. All of those were at the Γ point. For five more centres in smaller cells of InGaZnO₄, In₂O₃ and ZnO, three of them at a mean-value point, the higher cutoff and finer grids changed none by over 4%. In narrower gaps the spin reaches further, and the errors are larger: for Se⁺ in Si, in PBEsol, 512 sites on a mesh changed the nearest Si's coupling by about 20%, and a weaker one by over a factor of two. Each PAW file was tested on a few small radicals or free ions, against all-electron X2C in PySCF in the same functional, with the coupling's operator by our own code. Each isotope below has VASP's error in a for the worst test with s-like spin, and for the worst with pure p or d spin, whose a comes from polarisation alone, where there was such a test. Those errors are percentages of the all-electron HSE06 value, and a positive one lies on the side away from zero. With p or d spin, much of r²SCAN's and PBEsol's difference from HSE06 in a is this error in the core's treatment, so b and the atoms' spins compare the functionals more fairly. The field gradients weren't tested in that way. Quadrupole couplings of B, Zn, Ga, Ge and In may be somewhat off. Searching 47 defects again, with three times the random moves, found a state that was over 0.1 eV lower at 5 of their 154 stable charges (3%), all in oxides.", "definitions": "Couplings are for H = S·A·I, with the state's whole spin S, and include the sign of the isotope's magnetic moment. The isotropic part a is the contact term. The axial part b is half of the dipolar principal value of largest size, so an axial tensor has a + 2b along its axis and a − b across it. At g = 2, 28.0 MHz splits a line by 1 mT. Vzz is the electric field gradient's principal value of largest size, and η is |Vxx − Vyy|/|Vzz|. In the methods other than HSE06, b and Vzz are from the principal values whose axes lie nearest to HSE06's. An atom's spin is the net spin, in electrons, of all the space that is nearer to it than to any other atom, so a vacancy's is shared among its neighbours. The parts by angular momentum are those within its PAW sphere, which misses much of a diffuse orbital and can take in some of a neighbour's. Places are in Å from the defect's middle. They and the axes are in the Cartesian frame of the primitive cell below. A small v is a vacancy.", "notes": ["Spin lies in the d shell of Mo. Except in high-spin d⁵ and octahedral d³, the missing orbital term can change its couplings by up to a factor of three, or even their sign.", "A small a of Zr is rough, and wasn't used in finding the point group. The couplings were calculated with VASP's fine grid doubled. "], "structure_in_HSE06": {"in_words": "One Mo lies on a 7-fold site of Zr, with 7 O at 1.88 to 2.31 Å.", "atoms_as_element_x_y_z_spin": ["Mo 0.00 0.00 0.00 0.82", "O -1.09 -1.36 0.70 0.03", "O -1.52 1.17 -0.27 0.03", "O -0.70 -0.60 -1.79 0.02", "O 1.51 -1.01 -0.91 0.02", "O 0.64 1.48 1.33 0.03", "O 1.13 -0.97 1.61 0.01", "O 1.13 1.59 -1.22 0.01"]}, "spin_on_all_atoms_by_element": {"HSE06": {"Mo": 0.82, "O": 0.15, "Zr": 0.03}, "DD-PBE0": {"Mo": 0.81, "O": 0.16, "Zr": 0.03}, "r²SCAN": {"Mo": 0.81, "O": 0.16, "Zr": 0.04}, "PBEsol": {"Mo": 0.75, "O": 0.2, "Zr": 0.05}}, "isotopes": {"⁹⁵Mo": {"I": "5/2", "γ/2π_MHz/T": -2.788, "Q_barn": -0.022, "natural_abundance_percent": 15.92, "tests_on_radicals": {"with pure d spin": {"all_electron_a_in_HSE06_MHz": 182, "VASP's_error_percent": {"HSE06": -7, "r²SCAN": -14, "PBEsol": -7}}}}, "⁹¹Zr": {"I": "5/2", "γ/2π_MHz/T": -3.975, "Q_barn": -0.176, "natural_abundance_percent": 11.22, "tests_on_radicals": {"with pure d spin": {"all_electron_a_in_HSE06_MHz": 241, "VASP's_error_percent": {"HSE06": 16, "r²SCAN": 58}}, "with s-like spin": {"all_electron_a_in_HSE06_MHz": -255, "VASP's_error_percent": {"HSE06": -12, "r²SCAN": -9, "PBEsol": -10}}, "VASP's_error_in_b_in_HSE06_percent": 0}}, "¹⁷O": {"I": "5/2", "γ/2π_MHz/T": -5.774, "Q_barn": -0.0256, "natural_abundance_percent": 0.038, "tests_on_radicals": {"with s-like spin": {"all_electron_a_in_HSE06_MHz": -275, "VASP's_error_percent": {"HSE06": 3, "r²SCAN": 15, "PBEsol": 6}}, "with pure p spin": {"all_electron_a_in_HSE06_MHz": -58.8, "VASP's_error_percent": {"HSE06": 5, "r²SCAN": 69, "PBEsol": 19}}, "VASP's_error_in_b_in_HSE06_percent": 2}}}, "about_the_shells": "No symmetry was imposed on the runs. The approximate point group has those of the crystal's operations that keep the nearby atoms within 0.07 Å (0.2 Å in a flexible network, if its bonds match), and the main spins and their couplings within 15%, in HSE06 or on a mesh if one was run. Spins and tensors are averaged over it, since the supercell and its k-point often have less symmetry than the defect. Where they split like nuclei by more than that, the group found is too low. A shell is the nuclei of one element that lie about as far from the defect's middle and whose principal values match within about 5% of the largest, by symmetry or by chance. Its values are their mean, and its place, neighbours and axis are those of one of them. Only the defect's own atoms, those with the most spin and the most strongly coupled are given, and none that lies nearly as close to the defect's image in the next cell. The values are for one frozen structure, whose spin can be gathered on fewer atoms than ESR finds. A real centre that hops or tunnels between like distortions shows their average, and one on another of the host's sites may differ.", "approximate_point_group": "C1", "shells": [{"nucleus": "⁹⁵Mo", "count": 1, "role": "the defect's own and the one with the most spin in HSE06", "place_Å": "0.00 0.00 0.00", "neighbours": "7 O at 1.88 to 2.31 Å", "spin_on_each_atom": {"HSE06": 0.824, "DD-PBE0": 0.815, "r²SCAN": 0.808, "PBEsol": 0.75}, "spin_in_its_sphere_in_HSE06": {"s": 0.004, "p": 0.001, "d": 0.765, "f": 0.001}, "isotropic_a_MHz": {"HSE06": 85.7, "DD-PBE0": 85.4, "r²SCAN": 79.9, "PBEsol": 57.1}, "core's_part_of_a_in_HSE06_MHz": 19.5, "axial_b_MHz": {"HSE06": -35.1, "DD-PBE0": -34.7, "r²SCAN": -32.2, "PBEsol": -32.4}, "principal_values_in_HSE06_MHz": [140, 102, 15.6], "axis_of_b_in_HSE06": "0.95 0.23 0.22", "quadrupole_coupling_eQVzz/h_MHz": {"HSE06": 10.5, "DD-PBE0": 10.4, "r²SCAN": 9.89, "PBEsol": 9.52}, "η_in_HSE06": 0.29}, {"nucleus": "⁹¹Zr", "count": 1, "place_Å": "-0.38 -2.12 2.66", "from_the_nearest_atom_with_the_most_spin_Å": 3.43, "neighbours": "7 O at 2.05 to 2.27 Å", "spin_on_each_atom": {"HSE06": 0.006, "DD-PBE0": 0.006, "r²SCAN": 0.007, "PBEsol": 0.009}, "spin_in_its_sphere_in_HSE06": {"s": 0.003, "p": 0.001, "d": 0.003}, "isotropic_a_MHz": {"HSE06": -15.7, "DD-PBE0": -15.9, "r²SCAN": -14.8, "PBEsol": -18.0}, "axial_b_MHz": {"HSE06": -1.32, "DD-PBE0": -1.35, "r²SCAN": -1.28, "PBEsol": -1.53}, "principal_values_in_HSE06_MHz": [-18.4, -14.8, -14.0], "axis_of_b_in_HSE06": "0.05 -0.52 0.85", "quadrupole_coupling_eQVzz/h_MHz": {"HSE06": -26.8, "DD-PBE0": -26.7, "r²SCAN": -26.5, "PBEsol": -26.3}, "η_in_HSE06": 0.46}, {"nucleus": "¹⁷O", "count": 1, "place_Å": "-1.09 -1.36 0.70", "from_the_nearest_atom_with_the_most_spin_Å": 1.88, "neighbours": "1 Mo at 1.88 Å and 2 Zr at 2.20 to 2.22 Å", "spin_on_each_atom": {"HSE06": 0.027, "DD-PBE0": 0.028, "r²SCAN": 0.029, "PBEsol": 0.037}, "spin_in_its_sphere_in_HSE06": {"p": 0.004}, "isotropic_a_MHz": {"HSE06": 3.2, "DD-PBE0": 3.05, "r²SCAN": -0.23, "PBEsol": 3.27}, "core's_part_of_a_in_HSE06_MHz": 1.1, "axial_b_MHz": {"HSE06": -7.93, "DD-PBE0": -7.86, "r²SCAN": -7.71, "PBEsol": -7.36}, "principal_values_in_HSE06_MHz": [15.0, -12.7, 7.23], "axis_of_b_in_HSE06": "0.56 -0.24 0.79", "quadrupole_coupling_eQVzz/h_MHz": {"HSE06": 3.23, "DD-PBE0": 3.2, "r²SCAN": 3.19, "PBEsol": 2.92}, "η_in_HSE06": 0.63}, {"nucleus": "¹⁷O", "count": 1, "place_Å": "-1.52 1.17 -0.27", "from_the_nearest_atom_with_the_most_spin_Å": 1.93, "neighbours": "1 Mo at 1.93 Å and 2 Zr at 2.15 to 2.24 Å", "spin_on_each_atom": {"HSE06": 0.03, "DD-PBE0": 0.031, "r²SCAN": 0.027, "PBEsol": 0.035}, "spin_in_its_sphere_in_HSE06": {"p": 0.012}, "isotropic_a_MHz": {"HSE06": 0.35, "DD-PBE0": 0.38, "r²SCAN": -2.04, "PBEsol": 1.26}, "core's_part_of_a_in_HSE06_MHz": 2.32, "axial_b_MHz": {"HSE06": -6.6, "DD-PBE0": -6.53, "r²SCAN": -6.3, "PBEsol": -6.15}, "principal_values_in_HSE06_MHz": [-12.8, 8.15, 5.74], "axis_of_b_in_HSE06": "0.30 0.94 0.17", "quadrupole_coupling_eQVzz/h_MHz": {"HSE06": -3.13, "DD-PBE0": -3.05, "r²SCAN": -2.87, "PBEsol": -2.59}, "η_in_HSE06": 0.39}, {"nucleus": "¹⁷O", "count": 1, "place_Å": "0.64 1.48 1.33", "from_the_nearest_atom_with_the_most_spin_Å": 2.09, "neighbours": "1 Mo at 2.09 Å and 3 Zr at 2.19 to 2.34 Å", "spin_on_each_atom": {"HSE06": 0.031, "DD-PBE0": 0.032, "r²SCAN": 0.033, "PBEsol": 0.038}, "spin_in_its_sphere_in_HSE06": {"p": 0.012}, "isotropic_a_MHz": {"HSE06": 0.14, "DD-PBE0": 0.11, "r²SCAN": -3.52, "PBEsol": 0.82}, "core's_part_of_a_in_HSE06_MHz": 2.27, "axial_b_MHz": {"HSE06": -5.6, "DD-PBE0": -5.62, "r²SCAN": -5.69, "PBEsol": -5.57}, "principal_values_in_HSE06_MHz": [-11.1, 7.0, 4.48], "axis_of_b_in_HSE06": "0.87 -0.24 -0.43", "quadrupole_coupling_eQVzz/h_MHz": {"HSE06": -2.99, "DD-PBE0": -2.93, "r²SCAN": -2.81, "PBEsol": -2.63}, "η_in_HSE06": 0.19}, {"nucleus": "¹⁷O", "count": 1, "place_Å": "1.51 -1.01 -0.91", "from_the_nearest_atom_with_the_most_spin_Å": 2.03, "neighbours": "1 Mo at 2.03 Å and 3 Zr at 2.20 to 2.33 Å", "spin_on_each_atom": {"HSE06": 0.018, "DD-PBE0": 0.018, "r²SCAN": 0.017, "PBEsol": 0.021}, "spin_in_its_sphere_in_HSE06": {"p": 0.002}, "isotropic_a_MHz": {"HSE06": 1.04, "DD-PBE0": 0.94, "r²SCAN": -1.15, "PBEsol": 1.33}, "core's_part_of_a_in_HSE06_MHz": 0.51, "axial_b_MHz": {"HSE06": -3.83, "DD-PBE0": -3.78, "r²SCAN": -3.44, "PBEsol": -3.44}, "principal_values_in_HSE06_MHz": [-6.62, 6.48, 3.25], "axis_of_b_in_HSE06": "0.86 0.38 0.33", "quadrupole_coupling_eQVzz/h_MHz": {"HSE06": -2.71, "DD-PBE0": -2.67, "r²SCAN": -2.64, "PBEsol": -2.39}, "η_in_HSE06": 0.76}, {"nucleus": "⁹¹Zr", "count": 1, "place_Å": "-2.43 0.50 -2.20", "from_the_nearest_atom_with_the_most_spin_Å": 3.32, "neighbours": "7 O at 2.03 to 2.28 Å", "spin_on_each_atom": {"HSE06": 0.001, "DD-PBE0": 0.001, "r²SCAN": 0.002, "PBEsol": 0.002}, "spin_in_its_sphere_in_HSE06": {"s": 0.001, "d": 0.001}, "isotropic_a_MHz": {"HSE06": -5.3, "DD-PBE0": -5.35, "r²SCAN": -4.63, "PBEsol": -6.22}, "axial_b_MHz": {"HSE06": -0.61, "DD-PBE0": -0.62, "r²SCAN": -0.57, "PBEsol": -0.7}, "principal_values_in_HSE06_MHz": [-6.53, -4.93, -4.46], "axis_of_b_in_HSE06": "0.70 -0.24 0.68", "quadrupole_coupling_eQVzz/h_MHz": {"HSE06": -25.5, "DD-PBE0": -25.5, "r²SCAN": -25.2, "PBEsol": -25.2}, "η_in_HSE06": 0.39}, {"nucleus": "¹⁷O", "count": 1, "place_Å": "1.13 -0.97 1.61", "from_the_nearest_atom_with_the_most_spin_Å": 2.19, "neighbours": "3 Zr at 2.17 to 2.29 Å, 1 Mo at 2.19 Å and 1 O at 2.43 Å", "spin_on_each_atom": {"HSE06": 0.007, "DD-PBE0": 0.008, "r²SCAN": 0.009, "PBEsol": 0.011}, "spin_in_its_sphere_in_HSE06": {"p": -0.003}, "isotropic_a_MHz": {"HSE06": 1.91, "DD-PBE0": 1.66, "r²SCAN": -0.31, "PBEsol": 1.24}, "core's_part_of_a_in_HSE06_MHz": -0.46, "axial_b_MHz": {"HSE06": -2.41, "DD-PBE0": -2.38, "r²SCAN": -2.32, "PBEsol": -2.28}, "principal_values_in_HSE06_MHz": [6.21, -2.91, 2.41], "axis_of_b_in_HSE06": "0.90 0.24 -0.37", "quadrupole_coupling_eQVzz/h_MHz": {"HSE06": -2.0, "DD-PBE0": -1.99, "r²SCAN": -1.96, "PBEsol": -1.91}, "η_in_HSE06": 0.51}], "agreement_between_methods": {"about": "Each is against HSE06. The overlap is 1 − Σ|s − s′|/Σ(|s| + |s′|) over all atoms, and is 1 where their spins are the same. The counts and the mean are over the shells above that have a principal value of 5 MHz or more in HSE06, and the mean is of the changes' sizes, in the principal value whose axis lies nearest to that of HSE06's largest. DD-PBE0 has nearly HSE06's share of exact exchange in this host, so their agreement is little test.", "DD-PBE0": {"overlap_of_the_atoms'_spins": 0.99, "shells_with_the_same_sign_of_a": "8 of 8", "same_strongest_shell": true, "mean_change_in_the_largest_principal_value_percent": 2}, "r²SCAN": {"overlap_of_the_atoms'_spins": 0.98, "shells_with_the_same_sign_of_a": "3 of 8", "same_strongest_shell": true, "mean_change_in_the_largest_principal_value_percent": 20}, "PBEsol": {"overlap_of_the_atoms'_spins": 0.93, "shells_with_the_same_sign_of_a": "8 of 8", "same_strongest_shell": true, "mean_change_in_the_largest_principal_value_percent": 16}}, "host_crystal": {"space_group": "P2_1/c", "primitive_cell_Å": ["5.1534 0.0000 -0.0098", "0.0000 5.2249 0.0000", "-0.8617 0.0000 5.2606"], "supercell_matrix": [[-1, -2, -1], [1, -2, 1], [-2, 1, 1]], "nearest_image_Å": 12.5}, "run_times": ["a rough start in PBEsol or PBEsol+U, an HSE06 relaxation, and the couplings in HSE06 and then in the three other methods, in VASP (144 atoms): 10,046 s on 16 vCPUs (Intel Xeon)."]}